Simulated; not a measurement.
{"material": "amorphous SiO₂/largely crystalline HfO₂ with an oxide layer of 75% Lu and 25% Ho", "family": "dipole layers between amorphous silica and largely crystalline hafnia", "design": {"dopant": "Ho", "codopant": "Lu", "share": 75}, "added_cations_1e14_per_cm2": {"Ho": 1.81, "Lu": 5.44}, "method": "Learned potentials made this structure. NEP89 quenched the two films, and PET-MAD relaxed them, and then, with every mass set to 25 u, melted the middle of the stack at 5000 K, held it at 3200 K for 4.5 ps, cooled it to 1400 K in 9 ps and then to 100 K, and relaxed it. r²SCAN in our DFT code at 500 eV (PAW, Γ point, dipole correction) then relaxed it for up to 12 steps, towards 0.12 eV/Å. Atoms tagged 0 stayed where the potentials put them, and those tagged 2 moved as one body. The undoped stacks' and crystalline oxides' values were calculated beforehand in our DFT code, with the same PAW files. A threshold shift is the vacuum step of a blank, which is the same stack with a layer of HfO₂, less this stack's. The learned potential is poor for open 4f shells, so it melted Y in place of Ho, and only the DFT relaxation tells the two apart. There Ho is trivalent, with its 4f electrons held in the core, so their levels are left out of the gap.", "check_against_measurements": "This method missed its check: for six elements, differences between mean shifts were 0.32 V off, where 0.25 was allowed and predicting no change gives 0.44. That supports a large change's direction, and not its size. The other quantities are unchecked. No measured shift was compared for Ho. No measured shift was compared for Lu.", "limits": "There is no silicon channel, gate metal or fixed charge, and the layer was put at the interface by hand. The potentials have no explicit long-range electrostatics. PET-MAD's energies favour large dipoles more than r²SCAN's do, so it probably exaggerates differences between layers. The slab's free faces can set its gap. The melt's height is fixed by an assumed volume for each oxide, which the added thickness mostly repeats.", "note": "This is one small glass. Its step scatters from glass to glass by 0.6 to 1.2 V, depending on the layer, so only the mean of many is a prediction. A state's shares are as our DFT code divides it among the atoms, and another division would give other shares.", "caution": "Some of these results are doubtful; see the notes after them.", "zero_of_the_shifts": "The blank only adds HfO₂ to HfO₂, which should shift nothing, yet its vacuum step lies 0.26 ± 0.05 V from that of the stack with no layer, for an unknown cause. So the zero of these shifts is unsure by about that much, and those from the blank were mostly more negative than the measured ones. This layer's mean shift is negative from the blank and positive from the stack with no layer, so the calculation doesn't show which way it moves a threshold.", "threshold_shift_of_all_cells_V": {"mean": -0.136, "standard_error": 0.077, "cells": 128, "mean_from_the_stack_with_no_layer": 0.129}, "r2SCAN": {"vacuum_step_hafnia_less_silica_eV": 0.092, "slab_gap_eV": 3.927, "highest_filled_state_shares": {"Si": 0.0, "O": 0.95, "Hf": 0.05, "Lu": 0.0, "Ho": 0.0}, "lowest_empty_state_shares": {"Si": 0.17, "O": 0.68, "Hf": 0.05, "Lu": 0.07, "Ho": 0.03}, "threshold_shift_V": -2.113, "largest_force_left_eV_per_angstrom": 0.08, "dopants": {"Ho": {"effective_coordination_number": 5.6, "oxygen_bond_angstrom": 2.291, "share_of_its_oxygens_on_Si": 0.38, "share_of_its_oxygens_on_Hf": 0.62}, "Lu": {"effective_coordination_number": 4.66, "oxygen_bond_angstrom": 2.181, "share_of_its_oxygens_on_Si": 0.42, "share_of_its_oxygens_on_Hf": 0.75}}, "Si_O_Si_bridges": 42, "oxygens_on_one_Si": 12, "O_O_bonds": 0}, "structure_from_the_learned_potentials": {"cell_angstrom": [10.5, 10.5, 29.0], "elements": "Si O O Si O O Si O O O O O O O O O O O Si Si O Si O O O O Si Si O O Si O O Si Si O Si O Si Si O O O O Si Si O O O O O O O Si Si O O O Si Si Si O O Si O O O Si O O O Si O Hf Hf O Hf O O O Hf O O Hf O O O O O O Hf Hf Hf O O O O Hf O Hf Hf O O Hf Hf O O Hf O Hf Hf O Hf O Hf O Hf O O O O O Hf O O Hf O O O Hf O O O O O O O O O O O Hf O Hf Lu Lu Lu Lu Ho O O O O O O Lu Lu Ho O O O O O O", "tags": "11011001011100100110111101100100010001010000011110010010001101101000101011122212211221222112121122221112122112222112111122112212112121122122111211111111111111111111", "positions_angstrom": [[3.811, 0.111, 11.444], [3.393, 6.52, 9.871], [6.627, 9.704, 5.364], [0.778, 0.565, 11.154], [5.845, 5.37, 11.954], [6.718, 4.893, 7.558], [4.509, 2.993, 8.271], [5.851, 2.966, 9.196], [7.6, 8.615, 7.656], [9.59, 7.848, 16.179], [8.318, 2.993, 17.65], [7.871, 9.644, 10.35], [5.556, 5.339, 5.221], [1.045, 4.351, 5.882], [3.988, 9.971, 9.907], [8.348, 3.036, 8.222], [1.243, 9.675, 5.495], [7.385, 4.657, 10.163], [9.294, 4.237, 11.987], [0.204, 8.68, 6.272], [7.373, 0.36, 12.799], [8.227, 0.389, 11.369], [4.586, 9.537, 12.348], [1.107, 7.476, 10.257], [4.457, 6.346, 7.341], [7.71, 1.667, 10.584], [2.003, 6.227, 10.682], [7.862, 9.688, 6.441], [9.864, 2.401, 6.184], [9.739, 3.783, 10.484], [4.021, 10.445, 8.381], [7.293, 3.114, 5.773], [2.915, 6.08, 5.248], [0.684, 3.414, 9.825], [3.371, 5.82, 8.403], [4.822, 3.277, 6.692], [7.117, 3.914, 8.802], [0.391, 9.955, 10.062], [1.555, 5.878, 6.137], [7.123, 5.951, 11.14], [3.652, 4.265, 8.821], [3.831, 10.454, 5.26], [1.917, 5.953, 7.719], [3.85, 1.557, 8.47], [6.113, 4.17, 6.219], [9.859, 9.473, 16.336], [6.904, 7.24, 10.157], [8.294, 3.232, 12.756], [4.485, 1.572, 11.588], [1.891, 1.73, 6.113], [5.171, 9.845, 7.399], [1.513, 4.752, 10.258], [8.015, 0.734, 6.93], [0.844, 2.901, 6.618], [1.286, 5.358, 13.529], [9.223, 9.119, 5.763], [2.683, 10.059, 7.545], [0.941, 3.118, 8.231], [0.195, 8.503, 9.418], [7.823, 8.365, 9.334], [2.395, 0.167, 6.058], [2.21, 6.164, 12.318], [2.181, 0.128, 11.854], [8.362, 2.306, 6.751], [9.895, 9.655, 17.957], [4.749, 7.971, 5.342], [0.517, 7.113, 5.88], [4.431, 6.442, 5.726], [9.289, 7.717, 9.488], [0.293, 8.938, 7.879], [1.113, 2.031, 10.549], [5.069, 9.499, 5.8], [3.291, 2.045, 15.842], [4.861, 2.156, 19.305], [0.622, 9.19, 19.524], [3.672, 9.147, 21.96], [4.789, 7.399, 22.248], [6.154, 0.396, 23.721], [4.958, 7.488, 20.113], [3.67, 5.652, 21.96], [4.787, 0.398, 22.246], [3.006, 7.172, 15.753], [4.823, 8.795, 17.748], [7.453, 9.141, 23.349], [3.672, 2.15, 21.958], [10.238, 7.349, 20.165], [8.922, 5.645, 21.96], [6.198, 2.142, 21.762], [8.597, 0.392, 23.771], [5.62, 9.65, 15.348], [9.95, 3.823, 16.91], [2.204, 9.146, 23.353], [4.794, 5.702, 19.268], [3.348, 3.9, 23.772], [8.69, 4.758, 15.613], [2.804, 5.595, 19.339], [8.597, 3.89, 23.77], [4.787, 3.901, 22.246], [8.602, 7.394, 23.777], [7.449, 2.141, 23.347], [1.208, 1.914, 19.655], [5.055, 3.038, 17.426], [5.178, 7.407, 14.127], [2.201, 2.148, 23.348], [8.177, 6.949, 17.958], [0.905, 3.898, 23.722], [8.924, 9.141, 21.959], [4.95, 7.603, 16.189], [2.515, 4.61, 14.253], [10.041, 7.393, 22.252], [10.037, 3.893, 22.247], [0.952, 9.137, 21.769], [7.452, 5.642, 23.349], [2.968, 2.48, 18.973], [1.242, 6.802, 16.479], [3.353, 7.4, 23.779], [5.757, 9.233, 19.421], [7.567, 8.586, 18.865], [7.04, 6.9, 16.231], [4.745, 0.335, 20.167], [6.2, 9.14, 21.765], [6.16, 7.394, 23.722], [6.141, 9.145, 13.519], [0.222, 3.846, 19.947], [6.155, 3.896, 23.72], [2.201, 5.649, 23.352], [10.007, 0.499, 20.09], [0.948, 2.142, 21.764], [4.64, 5.696, 17.223], [0.88, 5.72, 19.593], [6.199, 5.644, 21.764], [0.282, 2.005, 17.829], [0.95, 5.642, 21.766], [5.062, 3.923, 20.142], [6.794, 2.234, 15.278], [3.348, 0.4, 23.771], [8.921, 2.141, 21.956], [10.385, 2.524, 15.305], [0.91, 7.393, 23.727], [0.906, 0.398, 23.722], [7.748, 8.063, 13.343], [3.498, 4.039, 16.191], [1.356, 7.696, 18.224], [10.038, 0.392, 22.247], [1.356, 1.264, 16.138], [8.572, 1.7, 14.387], [8.597, 0.942, 18.298], [5.42, 1.079, 16.28], [6.272, 2.723, 11.644], [0.461, 6.389, 14.467], [0.786, 9.802, 15.679], [1.585, 4.775, 16.781], [9.958, 5.738, 17.905], [6.918, 5.619, 18.566], [6.375, 0.79, 18.277], [4.314, 5.73, 13.396], [8.666, 6.681, 14.55], [6.705, 4.307, 16.547], [9.814, 0.588, 11.969], [0.183, 4.439, 12.805], [1.955, 0.054, 19.231], [8.726, 0.089, 15.974], [5.003, 4.497, 14.938], [8.523, 5.746, 12.042]]}, "structure_after_r2SCAN": {"cell_angstrom": [10.5, 10.5, 29.0], "elements": "Si O O Si O O Si O O O O O O O O O O O Si Si O Si O O O O Si Si O O Si O O Si Si O Si O Si Si O O O O Si Si O O O O O O O Si Si O O O Si Si Si O O Si O O O Si O O O Si O Hf Hf O Hf O O O Hf O O Hf O O O O O O Hf Hf Hf O O O O Hf O Hf Hf O O Hf Hf O O Hf O Hf Hf O Hf O Hf O Hf O O O O O Hf O O Hf O O O Hf O O O O O O O O O O O Hf O Hf Lu Lu Lu Lu Ho O O O O O O Lu Lu Ho O O O O O O", "tags": "11011001011100100110111101100100010001010000011110010010001101101000101011122212211221222112121122221112122112222112111122112212112121122122111211111111111111111111", "positions_angstrom": [[3.802, 0.178, 11.412], [3.428, 6.594, 9.824], [6.627, 9.704, 5.364], [0.777, 0.698, 11.119], [5.829, 5.516, 11.917], [6.718, 4.893, 7.558], [4.509, 2.993, 8.271], [5.846, 2.98, 9.184], [7.6, 8.615, 7.656], [9.703, 8.21, 15.908], [8.268, 3.308, 17.355], [7.795, 9.829, 10.263], [5.556, 5.339, 5.221], [1.045, 4.351, 5.882], [3.968, 9.979, 9.899], [8.348, 3.036, 8.222], [1.243, 9.675, 5.495], [7.339, 4.752, 10.116], [9.312, 4.465, 11.852], [0.204, 8.68, 6.272], [7.314, 0.676, 12.654], [8.222, 0.58, 11.259], [4.564, 9.607, 12.319], [1.153, 7.614, 10.211], [4.457, 6.346, 7.341], [7.731, 1.874, 10.491], [2.027, 6.354, 10.624], [7.862, 9.688, 6.441], [9.864, 2.401, 6.184], [9.747, 4.013, 10.343], [4.021, 10.445, 8.381], [7.293, 3.114, 5.773], [2.915, 6.08, 5.248], [0.7, 3.543, 9.795], [3.371, 5.82, 8.403], [4.822, 3.277, 6.692], [7.117, 3.914, 8.802], [0.425, 10.124, 9.973], [1.555, 5.878, 6.137], [7.086, 6.058, 11.068], [3.652, 4.265, 8.821], [3.831, 10.454, 5.26], [1.917, 5.953, 7.719], [3.85, 1.557, 8.47], [6.113, 4.17, 6.219], [9.895, 9.825, 16.049], [6.861, 7.359, 10.103], [8.339, 3.432, 12.587], [4.504, 1.624, 11.522], [1.891, 1.73, 6.113], [5.171, 9.845, 7.399], [1.558, 4.872, 10.196], [8.015, 0.734, 6.93], [0.844, 2.901, 6.618], [1.299, 5.532, 13.423], [9.223, 9.119, 5.763], [2.683, 10.059, 7.545], [0.941, 3.118, 8.231], [0.197, 8.636, 9.436], [7.804, 8.479, 9.341], [2.395, 0.167, 6.058], [2.224, 6.353, 12.242], [2.174, 0.235, 11.803], [8.362, 2.306, 6.751], [9.901, 10.009, 17.67], [4.749, 7.971, 5.342], [0.517, 7.113, 5.88], [4.431, 6.442, 5.726], [9.28, 7.892, 9.594], [0.293, 8.938, 7.879], [1.09, 2.199, 10.598], [5.069, 9.499, 5.8], [3.357, 2.359, 15.621], [4.793, 2.546, 19.02], [0.588, 9.576, 19.238], [3.48, 9.572, 21.634], [4.597, 7.823, 21.923], [5.962, 0.82, 23.395], [4.798, 7.96, 19.824], [3.478, 6.077, 21.635], [4.595, 0.822, 21.92], [3.086, 7.448, 15.481], [4.738, 9.215, 17.461], [7.261, 9.566, 23.024], [3.48, 2.574, 21.633], [9.976, 7.733, 19.762], [8.73, 6.069, 21.635], [6.006, 2.566, 21.437], [8.405, 0.816, 23.446], [5.728, 9.952, 15.166], [9.939, 4.161, 16.683], [2.012, 9.57, 23.028], [4.771, 6.132, 19.092], [3.156, 4.324, 23.447], [8.662, 4.957, 15.301], [2.76, 5.99, 19.078], [8.405, 4.315, 23.445], [4.594, 4.325, 21.921], [8.41, 7.818, 23.452], [7.257, 2.566, 23.021], [1.151, 2.332, 19.365], [5.126, 3.395, 17.185], [5.412, 7.624, 14.02], [2.009, 2.573, 23.023], [8.232, 7.374, 17.957], [0.713, 4.323, 23.397], [8.731, 9.566, 21.634], [5.037, 7.92, 16.019], [2.531, 4.803, 14.143], [9.849, 7.818, 21.926], [9.845, 4.318, 21.922], [0.76, 9.561, 21.444], [7.26, 6.067, 23.024], [2.895, 2.881, 18.529], [1.296, 7.138, 16.235], [3.161, 7.825, 23.454], [5.659, 9.683, 19.13], [7.505, 9.104, 18.62], [7.152, 7.21, 16.151], [4.559, 0.74, 19.851], [6.008, 9.564, 21.44], [5.968, 7.818, 23.397], [6.241, 9.394, 13.375], [0.169, 4.25, 19.547], [5.963, 4.321, 23.395], [2.009, 6.073, 23.027], [9.927, 0.892, 19.79], [0.756, 2.566, 21.439], [4.712, 6.072, 17.074], [0.832, 6.125, 19.279], [6.007, 6.068, 21.439], [0.19, 2.357, 17.601], [0.758, 6.067, 21.441], [4.894, 4.306, 19.858], [6.702, 2.561, 14.913], [3.155, 0.824, 23.445], [8.729, 2.565, 21.631], [10.484, 2.862, 15.12], [0.718, 7.817, 23.402], [0.714, 0.822, 23.396], [7.902, 8.403, 13.156], [3.517, 4.343, 16.083], [1.34, 8.044, 18.004], [9.845, 0.817, 21.922], [1.43, 1.595, 16.03], [8.61, 2.093, 14.289], [8.539, 1.24, 18.019], [5.398, 1.423, 16.011], [6.292, 2.762, 11.724], [0.475, 6.597, 14.314], [0.816, 10.206, 15.404], [1.601, 5.14, 16.621], [9.922, 6.101, 17.577], [6.951, 6.058, 18.5], [6.309, 1.157, 18.054], [4.312, 6.051, 13.324], [8.678, 6.988, 14.439], [6.727, 4.728, 16.39], [9.792, 0.701, 11.883], [0.216, 4.638, 12.645], [1.866, 0.472, 18.868], [8.723, 0.412, 15.716], [5.018, 4.847, 14.85], [8.52, 5.944, 11.918]]}, "notes_on_the_results": {"known_limit": "Where our DFT code holds a lanthanide's 4f shell in the core, it uses pslibrary's PAW files with an added f projector. That projector was set by agreement with VASP, so a repeat in VASP isn't wholly independent. "}, "run_times": ["melt and quench of 2 cells with the learned potential PET-MAD, 64 runs (164 atoms): 2,231 to 6,120 s each on 4 vCPUs (AMD EPYC, Intel Xeon).", "r²SCAN relaxation in our DFT code, 128 runs (164 atoms): 119 to 1,340 s each on 16 vCPUs (AMD EPYC, Intel Xeon).", "HSE06 single point in our DFT code, 4 runs (164 atoms): 562 to 1,025 s each on 16 vCPUs (AMD EPYC, Intel Xeon)."]}